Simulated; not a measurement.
{"formula": "NaCrP2S6", "space_group": "P2_1/c", "property": "altermagnetism and spin splitting", "method": {"name": "r²SCAN", "program": "dft", "known_error": "Its classing of a given order agreed with a second analysis for all 137 antiferromagnets in our tests, so it is as sure as the calculated order and structure."}, "notes": ["The remaining notes are on the crystal's structure and ground state.", "r²SCAN can choose the wrong magnetic order, or give one to a crystal that really has none."], "caution": "The crystal's structure or ground state is in some doubt; see the notes after the results.", "structure": {"cell": {"a": 7.309, "b": 5.91, "c": 22.472, "beta": 108.63}, "sites": [["Na", "4e", 0.241, 0.0683, 0.2786], ["Cr", "4e", 0.0236, 0.7484, 0.5396], ["P", "4e", 0.0837, 0.7426, 0.8852], ["P", "4e", 0.2276, 0.2433, 0.1283], ["S", "4e", 0.1558, 0.0892, 0.397], ["S", "4e", 0.1517, 0.6187, 0.3153], ["S", "4e", 0.1871, 0.5798, 0.4713], ["S", "4e", 0.2306, 0.0803, 0.547], ["S", "4e", 0.2835, 0.5905, 0.6248], ["S", "4e", 0.3726, 0.1039, 0.7067]], "relaxed_in": "r²SCAN", "starting_structure": "a calculated one from the Materials Cloud three-dimensional crystals database, as copied in the data set Massive Atomic Diversity"}, "values": {"is_altermagnet": false, "largest_spin_moment_within_a_sphere_μB": 2.7, "best_other_order_less_best_altermagnet_meV_per_magnetic_atom": -32}, "ground_state": {"method": "r²SCAN", "program": "dft", "energy_above_hull_meV_per_atom": 12, "magnetic_order": "antiferromagnetic"}, "notes_on_the_results": {"notes": ["In the calculated order, spins are opposed in all of the Cr–Cr pairs at 3.39 Å and in all at 3.43 Å. The real crystal's pattern can be another.", "It isn't an altermagnet, since an inversion takes one spin's atoms to the other's, which makes the two spins' bands the same at every k-point. Of the orders that were searched, the best altermagnet lies 32 meV per Cr higher. That compares the best order of each sort on the structure and k-points of the search's rougher runs, and so leaves out what each gains by relaxing.", "The remaining notes are on the crystal's structure and ground state.", "The crystal lies 12 meV per atom above another structure of this formula, one from the Materials Project in space group Fdd2.", "Without a U, the gap in r²SCAN of a compound with moments on an open d shell can be several times too narrow."]}}